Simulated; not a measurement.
{"formula": "Ca4N2Te", "space_group": "Cmcm", "property": "electric field gradients and quadrupole couplings", "method": {"name": "r²SCAN", "program": "dft", "known_error": "In our tests on 74 crystals, 83 quadrupole couplings of various elements lay typically 10% from the measured ones, and within 25% four times in five, though small ones can be far off."}, "notes": ["The gradients are for atoms at rest. Vzz is the tensor's principal value of largest size. A coupling is the size of eQVzz/h, for the isotope's tabulated quadrupole moment Q (Stone, IAEA, INDC(NDS)-0833, 2021). A site's number counts its element's sites in the structure's order.", "Spin–orbit coupling is left out, which can move the gradients at and beside Te. In our tests it moved some heavy elements' by next to nothing, and Bi's in Bi₂Se₃ by over half."], "caution": "The crystal's structure or ground state is in some doubt; see the notes after the results.", "structure": {"cell": {"a": 3.84, "b": 12.385, "c": 12.521}, "sites": [["Ca", "4a", 0, 0, 0], ["Ca", "4c", 0, 0.4212, 0.25], ["Ca", "8f", 0, 0.2596, 0.5946], ["N", "8f", 0, 0.3607, 0.0674], ["Te", "4c", 0, 0.1109, 0.25]], "relaxed_in": "r²SCAN", "starting_structure": "a calculated one from the Alexandria database"}, "values": {"sites": {"Ca1": {"Vzz_1e21_V_per_m2": 5.32, "asymmetry": 0.07, "isotope": "43Ca", "quadrupole_coupling_size_MHz": 5.25, "highest_NQR_line_MHz": 1.12}, "Ca2": {"Vzz_1e21_V_per_m2": -8.85, "asymmetry": 0.35, "isotope": "43Ca", "quadrupole_coupling_size_MHz": 8.73, "highest_NQR_line_MHz": 1.85}, "Ca3": {"Vzz_1e21_V_per_m2": 2.91, "asymmetry": 0.43, "isotope": "43Ca", "quadrupole_coupling_size_MHz": 2.87, "highest_NQR_line_MHz": 0.604}, "N": {"Vzz_1e21_V_per_m2": -1.3, "asymmetry": 0.01, "Vzz_axis": "towards a neighbouring Ca", "isotope": "14N", "quadrupole_coupling_size_MHz": 0.64, "highest_NQR_line_MHz": 0.482}, "Te": {"Vzz_1e21_V_per_m2": -15.1, "asymmetry": 0.21}}}, "ground_state": {"method": "r²SCAN", "program": "dft", "energy_above_hull_meV_per_atom": 103, "magnetic_order": "none"}, "notes_on_the_results": {"notes": ["Among the atoms of N, Vzz lies along 2 different directions.", "By Löwdin's projections, N's p orbital along the axis of Vzz holds 1.47 electrons, and the two across it 1.44 each on average. These counts move charge from anions to cations, so they compare only between sites with like neighbours, and to about 0.03 electron. In our tests an imbalance of under 0.2 electron followed the gradient poorly.", "The remaining notes are on the crystal's structure and ground state.", "Without spin–orbit coupling, a narrow gap in r²SCAN of a compound of Sb, Te, Hg or Tl can be too wide as well as too narrow."]}, "run_times": {"this_property": ["r²SCAN single point with electric field gradients (14 atoms, 180 k-points): 21 s on 4 vCPUs (AMD EPYC).", "r²SCAN single point (14 atoms, 180 k-points): 25 s on 4 vCPUs (AMD EPYC).", "Together these used 3.1 vCPU-minutes."]}}